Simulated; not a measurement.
{"material": "amorphous Tb₀.₆Hf₀.₄O₁.₇ on GaN", "family": "amorphous insulators on GaN and silicon carbide", "design": {"channel": "GaN", "host": "Tb", "guest": "Hf", "share": 0.4, "nitrogen": 0}, "what": "one periodic stack of amorphous Tb₀.₆Hf₀.₄O₁.₇ and GaN(0001), with two interfaces", "formula": "Ga120Hf16Tb24H18N120O77", "method": "Quenched from the melt with the learned potential PET-MAD, and partly relaxed in r²SCAN (our DFT code) with the channel's inner planes held. The barriers use this stack's line-up, HSE06 edges for the channel, and dielectric-dependent PBE0 edges for the vibrating glass. The channel is two mirrored halves, whose backs are capped with hydrogen and face each other across a gap.", "check_against_measurements": {"summary": "Barriers for holes were compared with 18 photoemission values from three groups, mostly of simple oxides on GaN. A change of insulator within one group's values was 0.63 eV off, against 1.03 eV for predicting no change, but among the metal oxides alone it was hardly better than predicting no change. Barriers for electrons failed the same check (1.6 eV off, no better than no change), and oxynitrides, the interface's own dipole and the other properties are unchecked.", "properties": {"barrier for holes": {"bar": "missed, with an error in a change of 0.63 eV, where 0.5 was allowed and predicting no change gives 1.03", "least_change_taken_as_resolved": "0.65 eV"}}, "failed": {"barrier for electrons": "an error in a change of 1.63 eV, against a bar of 0.50 and 1.60 for predicting no change"}}, "known_limit": "Against 12 measured cases on GaN and SiC, ten of this method's conduction edges were within about 0.8 eV, as often high as low. MgO's was about 3 eV too low, and that of an oxide of Al and Ti 1.5 eV too high. So a change in the barrier for electrons between insulators was no better than predicting none. Where our DFT code holds a lanthanide's 4f shell in the core, it uses pslibrary's PAW files with an added f projector. That projector was set by agreement with VASP, so a repeat in VASP isn't wholly independent.", "caveats": ["The learned potential treated Tb as Y. DFT has Tb with its 4f shell in the core, so the edges leave out any 4f levels.", "By our own rule, a cell is partly crystallised if its cations' strongest Bragg peak is over half a perfect crystal's. Glassy ones have 0.15 to 0.4 of it, and some lie between.", "The hybrid's gaps of these glasses can miss those of real films by about 2 eV either way. Silica's is 9.9 eV against a measured 8.9 (Afanas'ev and Stesmans, 2000), and MgO's barriers on GaN are 2.3 eV for holes and 0.1 for electrons, against a measured 1.2 and 2.8 (Supardan and colleagues, 2019)."], "quench_ps": 13.8, "partly_crystallised": false, "strongest_bragg_peak_of_the_cations": 0.366, "barriers_ev": {"electrons": 2.189, "holes": 0.56}, "r2scan_gap_at_one_k_point_ev": 2.318, "largest_force_left_ev_angstrom": 0.084, "structure_from_learned_potential": {"lattice_angstrom": [[9.567, 5.524, 0.0], [-9.567, 5.524, 0.0], [0.0, 0.0, 45.461]], "sites_fractional": [["Ga", 0.0056, 0.5065, 0.6172], ["Ga", 0.1682, 0.8337, 0.6194], ["Ga", 0.0092, 0.0021, 0.6173], ["Ga", 0.1684, 0.3368, 0.6168], ["Ga", 0.3305, 0.6638, 0.6201], ["Ga", 0.3353, 0.1676, 0.6179], ["Ga", 0.5016, 0.4999, 0.6184], ["Ga", 0.6723, 0.8337, 0.61], ["Ga", 0.5024, 0.0037, 0.6094], ["Ga", 0.6737, 0.3392, 0.6157], ["Ga", 0.8365, 0.6699, 0.62], ["Ga", 0.8408, 0.1723, 0.618], ["N", 0.1732, 0.6725, 0.6032], ["N", 0.3334, 0.999, 0.6028], ["N", 0.1722, 0.1712, 0.6025], ["N", 0.3372, 0.5043, 0.6037], ["N", 0.5018, 0.8333, 0.6049], ["N", 0.5025, 0.3342, 0.6031], ["N", 0.6668, 0.6653, 0.6026], ["N", 0.8387, 0.0025, 0.6035], ["N", 0.6721, 0.1676, 0.6026], ["N", 0.8392, 0.507, 0.6028], ["N", 0.0043, 0.8343, 0.6037], ["N", 0.0022, 0.3381, 0.6024], ["Ga", 0.1673, 0.6676, 0.5606], ["Ga", 0.3303, 0.9995, 0.5594], ["Ga", 0.1677, 0.1678, 0.5601], ["Ga", 0.3339, 0.5004, 0.5607], ["Ga", 0.4981, 0.8309, 0.559], ["Ga", 0.4997, 0.3333, 0.5603], ["Ga", 0.6668, 0.6637, 0.5595], ["Ga", 0.8364, 0.0025, 0.5596], ["Ga", 0.6695, 0.169, 0.5591], ["Ga", 0.8351, 0.502, 0.5603], ["Ga", 0.0003, 0.8327, 0.5608], ["Ga", 0.001, 0.3349, 0.56], ["N", 0.0, 0.5, 0.546], ["N", 0.1667, 0.8333, 0.546], ["N", 0.0, 0.0, 0.546], ["N", 0.1667, 0.3333, 0.546], ["N", 0.3333, 0.6667, 0.546], ["N", 0.3333, 0.1667, 0.546], ["N", 0.5, 0.5, 0.546], ["N", 0.6667, 0.8333, 0.546], ["N", 0.5, 0.0, 0.546], ["N", 0.6667, 0.3333, 0.546], ["N", 0.8333, 0.6667, 0.546], ["N", 0.8333, 0.1667, 0.546], ["Ga", 0.0, 0.5, 0.5029], ["Ga", 0.1667, 0.8333, 0.5029], ["Ga", 0.0, 0.0, 0.5029], ["Ga", 0.1667, 0.3333, 0.5029], ["Ga", 0.3333, 0.6667, 0.5029], ["Ga", 0.3333, 0.1667, 0.5029], ["Ga", 0.5, 0.5, 0.5029], ["Ga", 0.6667, 0.8333, 0.5029], ["Ga", 0.5, 0.0, 0.5029], ["Ga", 0.6667, 0.3333, 0.5029], ["Ga", 0.8333, 0.6667, 0.5029], ["Ga", 0.8333, 0.1667, 0.5029], ["N", 0.1667, 0.6667, 0.4888], ["N", 0.3333, 1.0, 0.4888], ["N", 0.1667, 0.1667, 0.4888], ["N", 0.3333, 0.5, 0.4888], ["N", 0.5, 0.8333, 0.4888], ["N", 0.5, 0.3333, 0.4888], ["N", 0.6667, 0.6667, 0.4888], ["N", 0.8333, 1.0, 0.4888], ["N", 0.6667, 0.1667, 0.4888], ["N", 0.8333, 0.5, 0.4888], ["N", 0.0, 0.8333, 0.4888], ["N", 1.0, 0.3333, 0.4888], ["Ga", 0.1667, 0.6667, 0.4458], ["Ga", 0.3333, 1.0, 0.4458], ["Ga", 0.1667, 0.1667, 0.4458], ["Ga", 0.3333, 0.5, 0.4458], ["Ga", 0.5, 0.8333, 0.4458], ["Ga", 0.5, 0.3333, 0.4458], ["Ga", 0.6667, 0.6667, 0.4458], ["Ga", 0.8333, 1.0, 0.4458], ["Ga", 0.6667, 0.1667, 0.4458], ["Ga", 0.8333, 0.5, 0.4458], ["Ga", 0.0, 0.8333, 0.4458], ["Ga", 1.0, 0.3333, 0.4458], ["N", 0.0, 0.5, 0.4317], ["N", 0.1667, 0.8333, 0.4317], ["N", 0.0, 0.0, 0.4317], ["N", 0.1667, 0.3333, 0.4317], ["N", 0.3333, 0.6667, 0.4317], ["N", 0.3333, 0.1667, 0.4317], ["N", 0.5, 0.5, 0.4317], ["N", 0.6667, 0.8333, 0.4317], ["N", 0.5, 0.0, 0.4317], ["N", 0.6667, 0.3333, 0.4317], ["N", 0.8333, 0.6667, 0.4317], ["N", 0.8333, 0.1667, 0.4317], ["Ga", 0.0, 0.5, 0.3887], ["Ga", 0.1667, 0.8333, 0.3887], ["Ga", 0.0, 0.0, 0.3887], ["Ga", 0.1667, 0.3333, 0.3887], ["Ga", 0.3333, 0.6667, 0.3887], ["Ga", 0.3333, 0.1667, 0.3887], ["Ga", 0.5, 0.5, 0.3887], ["Ga", 0.6667, 0.8333, 0.3887], ["Ga", 0.5, 0.0, 0.3887], ["Ga", 0.6667, 0.3333, 0.3887], ["Ga", 0.8333, 0.6667, 0.3887], ["Ga", 0.8333, 0.1667, 0.3887], ["N", 0.1667, 0.6667, 0.3746], ["N", 0.3333, 1.0, 0.3746], ["N", 0.1667, 0.1667, 0.3746], ["N", 0.3333, 0.5, 0.3746], ["N", 0.5, 0.8333, 0.3746], ["N", 0.5, 0.3333, 0.3746], ["N", 0.6667, 0.6667, 0.3746], ["N", 0.8333, 1.0, 0.3746], ["N", 0.6667, 0.1667, 0.3746], ["N", 0.8333, 0.5, 0.3746], ["N", 0.0, 0.8333, 0.3746], ["N", 1.0, 0.3333, 0.3746], ["H", 0.3333, 1.0, 0.3521], ["H", 0.1667, 0.1667, 0.3521], ["H", 0.3333, 0.5, 0.3521], ["H", 0.5, 0.8333, 0.3521], ["H", 0.6667, 0.6667, 0.3521], ["H", 0.6667, 0.1667, 0.3521], ["H", 0.8333, 0.5, 0.3521], ["H", 0.0, 0.8333, 0.3521], ["H", 1.0, 0.3333, 0.3521], ["Ga", 0.0023, 0.4964, 0.9993], ["Ga", 0.1737, 0.8303, 0.0007], ["Ga", 0.9934, 0.9917, 1.0], ["Ga", 0.1619, 0.3218, 0.9991], ["Ga", 0.3284, 0.6601, 0.0011], ["Ga", 0.3255, 0.1567, 0.9989], ["Ga", 0.4963, 0.4945, 0.0073], ["Ga", 0.657, 0.8284, 0.0004], ["Ga", 0.4994, 0.9973, 0.0007], ["Ga", 0.6728, 0.3322, 0.9984], ["Ga", 0.8316, 0.66, 0.9981], ["Ga", 0.8311, 0.1601, 0.9981], ["N", 0.1637, 0.6596, 0.0154], ["N", 0.3347, 0.9999, 0.0151], ["N", 0.1619, 0.1575, 0.0142], ["N", 0.3278, 0.4902, 0.0148], ["N", 0.4938, 0.828, 0.0152], ["N", 0.4993, 0.3268, 0.012], ["N", 0.6653, 0.6632, 0.0132], ["N", 0.8279, 0.9938, 0.0138], ["N", 0.6688, 0.1657, 0.0137], ["N", 0.8343, 0.4973, 0.0137], ["N", 0.9987, 0.8269, 0.0126], ["N", 0.9979, 0.3263, 0.0132], ["Ga", 0.1658, 0.6656, 0.0575], ["Ga", 0.3336, 0.9999, 0.0574], ["Ga", 0.1661, 0.1655, 0.0569], ["Ga", 0.3307, 0.4988, 0.058], ["Ga", 0.4991, 0.833, 0.0575], ["Ga", 0.5001, 0.3301, 0.0572], ["Ga", 0.6688, 0.6683, 0.0575], ["Ga", 0.8332, 0.0003, 0.0568], ["Ga", 0.6677, 0.1666, 0.0567], ["Ga", 0.834, 0.4998, 0.0566], ["Ga", 0.0002, 0.8326, 0.0563], ["Ga", 0.9994, 0.3323, 0.0564], ["N", 0.0, 0.5, 0.0712], ["N", 0.1667, 0.8333, 0.0712], ["N", 0.0, 0.0, 0.0712], ["N", 0.1667, 0.3333, 0.0712], ["N", 0.3333, 0.6667, 0.0712], ["N", 0.3333, 0.1667, 0.0712], ["N", 0.5, 0.5, 0.0712], ["N", 0.6667, 0.8333, 0.0712], ["N", 0.5, 0.0, 0.0712], ["N", 0.6667, 0.3333, 0.0712], ["N", 0.8333, 0.6667, 0.0712], ["N", 0.8333, 0.1667, 0.0712], ["Ga", 0.0, 0.5, 0.1143], ["Ga", 0.1667, 0.8333, 0.1143], ["Ga", 0.0, 0.0, 0.1143], ["Ga", 0.1667, 0.3333, 0.1143], ["Ga", 0.3333, 0.6667, 0.1143], ["Ga", 0.3333, 0.1667, 0.1143], ["Ga", 0.5, 0.5, 0.1143], ["Ga", 0.6667, 0.8333, 0.1143], ["Ga", 0.5, 0.0, 0.1143], ["Ga", 0.6667, 0.3333, 0.1143], ["Ga", 0.8333, 0.6667, 0.1143], ["Ga", 0.8333, 0.1667, 0.1143], ["N", 0.1667, 0.6667, 0.1283], ["N", 0.3333, 1.0, 0.1283], ["N", 0.1667, 0.1667, 0.1283], ["N", 0.3333, 0.5, 0.1283], ["N", 0.5, 0.8333, 0.1283], ["N", 0.5, 0.3333, 0.1283], ["N", 0.6667, 0.6667, 0.1283], ["N", 0.8333, 1.0, 0.1283], ["N", 0.6667, 0.1667, 0.1283], ["N", 0.8333, 0.5, 0.1283], ["N", 0.0, 0.8333, 0.1283], ["N", 1.0, 0.3333, 0.1283], ["Ga", 0.1667, 0.6667, 0.1714], ["Ga", 0.3333, 1.0, 0.1714], ["Ga", 0.1667, 0.1667, 0.1714], ["Ga", 0.3333, 0.5, 0.1714], ["Ga", 0.5, 0.8333, 0.1714], ["Ga", 0.5, 0.3333, 0.1714], ["Ga", 0.6667, 0.6667, 0.1714], ["Ga", 0.8333, 1.0, 0.1714], ["Ga", 0.6667, 0.1667, 0.1714], ["Ga", 0.8333, 0.5, 0.1714], ["Ga", 0.0, 0.8333, 0.1714], ["Ga", 1.0, 0.3333, 0.1714], ["N", 0.0, 0.5, 0.1855], ["N", 0.1667, 0.8333, 0.1855], ["N", 0.0, 0.0, 0.1855], ["N", 0.1667, 0.3333, 0.1855], ["N", 0.3333, 0.6667, 0.1855], ["N", 0.3333, 0.1667, 0.1855], ["N", 0.5, 0.5, 0.1855], ["N", 0.6667, 0.8333, 0.1855], ["N", 0.5, 0.0, 0.1855], ["N", 0.6667, 0.3333, 0.1855], ["N", 0.8333, 0.6667, 0.1855], ["N", 0.8333, 0.1667, 0.1855], ["Ga", 0.0, 0.5, 0.2285], ["Ga", 0.1667, 0.8333, 0.2285], ["Ga", 0.0, 0.0, 0.2285], ["Ga", 0.1667, 0.3333, 0.2285], ["Ga", 0.3333, 0.6667, 0.2285], ["Ga", 0.3333, 0.1667, 0.2285], ["Ga", 0.5, 0.5, 0.2285], ["Ga", 0.6667, 0.8333, 0.2285], ["Ga", 0.5, 0.0, 0.2285], ["Ga", 0.6667, 0.3333, 0.2285], ["Ga", 0.8333, 0.6667, 0.2285], ["Ga", 0.8333, 0.1667, 0.2285], ["N", 0.1667, 0.6667, 0.2426], ["N", 0.3333, 1.0, 0.2426], ["N", 0.1667, 0.1667, 0.2426], ["N", 0.3333, 0.5, 0.2426], ["N", 0.5, 0.8333, 0.2426], ["N", 0.5, 0.3333, 0.2426], ["N", 0.6667, 0.6667, 0.2426], ["N", 0.8333, 1.0, 0.2426], ["N", 0.6667, 0.1667, 0.2426], ["N", 0.8333, 0.5, 0.2426], ["N", 0.0, 0.8333, 0.2426], ["N", 1.0, 0.3333, 0.2426], ["H", 0.3333, 1.0, 0.265], ["H", 0.1667, 0.1667, 0.265], ["H", 0.3333, 0.5, 0.265], ["H", 0.5, 0.8333, 0.265], ["H", 0.6667, 0.6667, 0.265], ["H", 0.6667, 0.1667, 0.265], ["H", 0.8333, 0.5, 0.265], ["H", 0.0, 0.8333, 0.265], ["H", 1.0, 0.3333, 0.265], ["O", 0.1628, 0.3421, 0.6569], ["O", 0.348, 0.1441, 0.6572], ["O", 0.1253, 0.9482, 0.9099], ["Hf", 0.6411, 0.6674, 0.8103], ["O", 0.4349, 0.9833, 0.8999], ["Tb", 0.2634, 0.9046, 0.8681], ["O", 0.8226, 0.6441, 0.9574], ["O", 0.8794, 0.4776, 0.8129], ["Hf", 0.792, 0.9577, 0.9337], ["O", 0.9908, 0.0075, 0.7124], ["O", 0.2152, 0.2855, 0.9023], ["O", 0.1886, 0.5142, 0.7989], ["Hf", 0.6988, 0.5242, 0.9222], ["O", 0.005, 0.4841, 0.9587], ["Hf", 0.0195, 0.1715, 0.681], ["O", 0.0287, 0.0578, 0.8453], ["Hf", 0.6334, 0.0808, 0.8713], ["O", 0.4173, 0.6367, 0.9048], ["Tb", 0.4301, 0.8193, 0.9326], ["O", 0.7893, 0.167, 0.7992], ["Tb", 0.8555, 0.3624, 0.6862], ["O", 0.5125, 0.3522, 0.9189], ["O", 0.0207, 0.3929, 0.85], ["O", 0.816, 0.6892, 0.658], ["O", 0.4782, 0.6199, 0.8427], ["O", 0.33, 0.6363, 0.9619], ["O", 0.2972, 0.2955, 0.7728], ["Tb", 0.2333, 0.1192, 0.8186], ["O", 0.9621, 0.0752, 0.9048], ["O", 0.1651, 0.2992, 0.959], ["O", 0.6235, 0.2173, 0.8399], ["O", 0.3231, 0.124, 0.8606], ["O", 0.3756, 0.0852, 0.7832], ["Tb", 0.5513, 0.0578, 0.7987], ["Hf", 0.883, 0.8707, 0.7468], ["Hf", 0.6614, 0.3878, 0.8154], ["O", 0.1719, 0.6646, 0.9085], ["O", 0.1817, 0.8381, 0.6607], ["O", 0.321, 0.6409, 0.7199], ["Hf", 0.0391, 0.231, 0.8704], ["O", 0.0492, 0.6962, 0.7734], ["Tb", 0.3328, 0.4763, 0.6894], ["O", 0.452, 0.5899, 0.7855], ["O", 0.3346, 0.7967, 0.7777], ["O", 0.1971, 0.6834, 0.8492], ["Tb", 0.1613, 0.592, 0.7548], ["Tb", 0.4877, 0.3203, 0.753], ["O", 0.474, 0.935, 0.8424], ["Hf", 0.9676, 0.3519, 0.8063], ["Tb", 0.5159, 0.7659, 0.7537], ["Tb", 0.3703, 0.7231, 0.8212], ["O", 0.6922, 0.3384, 0.9572], ["O", 0.2109, 0.249, 0.7047], ["Hf", 0.172, 0.679, 0.6854], ["Hf", 0.0413, 0.5573, 0.8758], ["O", 0.9732, 0.9909, 0.9588], ["O", 0.843, 0.8047, 0.7922], ["Hf", 0.8539, 0.3287, 0.9334], ["Tb", 0.2178, 0.4792, 0.929], ["O", 0.6927, 0.2137, 0.9051], ["Hf", 0.2169, 0.8985, 0.769], ["Tb", 0.8434, 0.0062, 0.8134], ["O", 0.0279, 0.553, 0.7144], ["Tb", 0.1846, 0.0117, 0.6913], ["Tb", 0.7102, 0.6316, 0.6984], ["Tb", 0.5193, 0.3136, 0.6821], ["O", 0.1699, 0.8981, 0.8166], ["O", 0.0399, 0.0273, 0.6566], ["O", 0.8859, 0.7105, 0.7284], ["O", 0.4928, 0.4602, 0.7157], ["O", 0.6171, 0.551, 0.885], ["O", 0.6507, 0.2833, 0.7756], ["O", 0.0729, 0.2406, 0.799], ["O", 0.5684, 0.9886, 0.7511], ["O", 0.7478, 0.8203, 0.8481], ["Hf", 0.2977, 0.4123, 0.8061], ["O", 0.6419, 0.919, 0.901], ["O", 0.003, 0.7269, 0.8681], ["O", 0.6888, 0.788, 0.7275], ["O", 0.4066, 0.1494, 0.7167], ["O", 0.4991, 0.4906, 0.6587], ["O", 0.863, 0.51, 0.908], ["O", 0.8671, 0.1843, 0.6575], ["O", 0.68, 0.1666, 0.7051], ["O", 0.2356, 0.8549, 0.7205], ["O", 0.9663, 0.2529, 0.7153], ["O", 0.8732, 0.0414, 0.7621], ["Tb", 0.8428, 0.5216, 0.7527], ["O", 0.7337, 0.5794, 0.8331], ["Tb", 0.0967, 0.1864, 0.7486], ["Tb", 0.9603, 0.7049, 0.8177], ["O", 0.8303, 0.1537, 0.9557], ["O", 0.0129, 0.3692, 0.9038], ["O", 0.3049, 0.1394, 0.9581], ["O", 0.0247, 0.5328, 0.6573], ["O", 0.4583, 0.3589, 0.8215], ["Tb", 0.4099, 0.3472, 0.8736], ["Hf", 0.5941, 0.7171, 0.8811], ["Hf", 0.1451, 0.1268, 0.9332], ["O", 0.9552, 0.395, 0.763], ["O", 0.6621, 0.5214, 0.7786], ["O", 0.2065, 0.8225, 0.962], ["O", 0.6898, 0.3363, 0.6549], ["O", 0.6138, 0.8485, 0.7992], ["O", 0.7747, 0.7787, 0.9117], ["Tb", 0.0416, 0.734, 0.9337], ["O", 0.2298, 0.3274, 0.8466], ["O", 0.7176, 0.4316, 0.7129], ["Tb", 0.4925, 0.1538, 0.9326], ["O", 0.3224, 0.6633, 0.6609], ["Tb", 0.9403, 0.8875, 0.8777], ["Tb", 0.479, 0.0048, 0.7114], ["Tb", 0.7867, 0.1728, 0.7473], ["O", 0.6394, 0.8352, 0.9604], ["O", 0.5084, 0.0059, 0.961], ["O", 0.8233, 0.1188, 0.8576], ["O", 0.101, 0.9905, 0.7624]]}, "structure_after_r2scan": {"lattice_angstrom": [[9.567, 5.524, 0.0], [-9.567, 5.524, 0.0], [0.0, 0.0, 45.461]], "sites_fractional": [["Ga", 0.0056, 0.508, 0.6174], ["Ga", 0.1684, 0.8348, 0.6199], ["Ga", 0.0088, 0.0031, 0.6177], ["Ga", 0.1676, 0.3373, 0.6169], ["Ga", 0.3302, 0.6648, 0.62], ["Ga", 0.3347, 0.1681, 0.6184], ["Ga", 0.5009, 0.5006, 0.6185], ["Ga", 0.673, 0.8342, 0.6106], ["Ga", 0.5024, 0.0049, 0.6098], ["Ga", 0.6732, 0.341, 0.6158], ["Ga", 0.8357, 0.6714, 0.6198], ["Ga", 0.8402, 0.1734, 0.618], ["N", 0.1733, 0.674, 0.6032], ["N", 0.3333, 0.9999, 0.6029], ["N", 0.1721, 0.1721, 0.6026], ["N", 0.3365, 0.5049, 0.6037], ["N", 0.5022, 0.8344, 0.6047], ["N", 0.5016, 0.3347, 0.6031], ["N", 0.666, 0.6655, 0.6024], ["N", 0.8386, 0.0036, 0.6035], ["N", 0.6717, 0.1692, 0.6026], ["N", 0.8395, 0.5087, 0.6028], ["N", 0.0049, 0.8358, 0.6038], ["N", 0.002, 0.3393, 0.6024], ["Ga", 0.1672, 0.6679, 0.5608], ["Ga", 0.3302, 0.9996, 0.5597], ["Ga", 0.1678, 0.168, 0.5604], ["Ga", 0.3337, 0.5004, 0.5609], ["Ga", 0.4983, 0.8311, 0.5593], ["Ga", 0.4995, 0.3334, 0.5606], ["Ga", 0.6667, 0.6638, 0.5597], ["Ga", 0.8364, 0.0025, 0.5599], ["Ga", 0.6695, 0.1692, 0.5594], ["Ga", 0.8353, 0.5023, 0.5605], ["Ga", 0.0006, 0.833, 0.5611], ["Ga", 0.0011, 0.3352, 0.5602], ["N", 0.0, 0.5, 0.546], ["N", 0.1667, 0.8333, 0.546], ["N", 0.0, 0.0, 0.546], ["N", 0.1667, 0.3333, 0.546], ["N", 0.3333, 0.6667, 0.546], ["N", 0.3333, 0.1667, 0.546], ["N", 0.5, 0.5, 0.546], ["N", 0.6667, 0.8333, 0.546], ["N", 0.5, 0.0, 0.546], ["N", 0.6667, 0.3333, 0.546], ["N", 0.8333, 0.6667, 0.546], ["N", 0.8333, 0.1667, 0.546], ["Ga", 0.0, 0.5, 0.5029], ["Ga", 0.1667, 0.8333, 0.5029], ["Ga", 0.0, 0.0, 0.5029], ["Ga", 0.1667, 0.3333, 0.5029], ["Ga", 0.3333, 0.6667, 0.5029], ["Ga", 0.3333, 0.1667, 0.5029], ["Ga", 0.5, 0.5, 0.5029], ["Ga", 0.6667, 0.8333, 0.5029], ["Ga", 0.5, 0.0, 0.5029], ["Ga", 0.6667, 0.3333, 0.5029], ["Ga", 0.8333, 0.6667, 0.5029], ["Ga", 0.8333, 0.1667, 0.5029], ["N", 0.1667, 0.6667, 0.4888], ["N", 0.3333, 1.0, 0.4888], ["N", 0.1667, 0.1667, 0.4888], ["N", 0.3333, 0.5, 0.4888], ["N", 0.5, 0.8333, 0.4888], ["N", 0.5, 0.3333, 0.4888], ["N", 0.6667, 0.6667, 0.4888], ["N", 0.8333, 1.0, 0.4888], ["N", 0.6667, 0.1667, 0.4888], ["N", 0.8333, 0.5, 0.4888], ["N", 0.0, 0.8333, 0.4888], ["N", 1.0, 0.3333, 0.4888], ["Ga", 0.1667, 0.6667, 0.4458], ["Ga", 0.3333, 1.0, 0.4458], ["Ga", 0.1667, 0.1667, 0.4458], ["Ga", 0.3333, 0.5, 0.4458], ["Ga", 0.5, 0.8333, 0.4458], ["Ga", 0.5, 0.3333, 0.4458], ["Ga", 0.6667, 0.6667, 0.4458], ["Ga", 0.8333, 1.0, 0.4458], ["Ga", 0.6667, 0.1667, 0.4458], ["Ga", 0.8333, 0.5, 0.4458], ["Ga", 0.0, 0.8333, 0.4458], ["Ga", 1.0, 0.3333, 0.4458], ["N", 0.0, 0.5, 0.4317], ["N", 0.1667, 0.8333, 0.4317], ["N", 0.0, 0.0, 0.4317], ["N", 0.1667, 0.3333, 0.4317], ["N", 0.3333, 0.6667, 0.4317], ["N", 0.3333, 0.1667, 0.4317], ["N", 0.5, 0.5, 0.4317], ["N", 0.6667, 0.8333, 0.4317], ["N", 0.5, 0.0, 0.4317], ["N", 0.6667, 0.3333, 0.4317], ["N", 0.8333, 0.6667, 0.4317], ["N", 0.8333, 0.1667, 0.4317], ["Ga", 0.0, 0.5, 0.3887], ["Ga", 0.1667, 0.8333, 0.3887], ["Ga", 0.0, 0.0, 0.3887], ["Ga", 0.1667, 0.3333, 0.3887], ["Ga", 0.3333, 0.6667, 0.3887], ["Ga", 0.3333, 0.1667, 0.3887], ["Ga", 0.5, 0.5, 0.3887], ["Ga", 0.6667, 0.8333, 0.3887], ["Ga", 0.5, 0.0, 0.3887], ["Ga", 0.6667, 0.3333, 0.3887], ["Ga", 0.8333, 0.6667, 0.3887], ["Ga", 0.8333, 0.1667, 0.3887], ["N", 0.1667, 0.6667, 0.3746], ["N", 0.3333, 1.0, 0.3746], ["N", 0.1667, 0.1667, 0.3746], ["N", 0.3333, 0.5, 0.3746], ["N", 0.5, 0.8333, 0.3746], ["N", 0.5, 0.3333, 0.3746], ["N", 0.6667, 0.6667, 0.3746], ["N", 0.8333, 1.0, 0.3746], ["N", 0.6667, 0.1667, 0.3746], ["N", 0.8333, 0.5, 0.3746], ["N", 0.0, 0.8333, 0.3746], ["N", 1.0, 0.3333, 0.3746], ["H", 0.3333, 1.0, 0.3521], ["H", 0.1667, 0.1667, 0.3521], ["H", 0.3333, 0.5, 0.3521], ["H", 0.5, 0.8333, 0.3521], ["H", 0.6667, 0.6667, 0.3521], ["H", 0.6667, 0.1667, 0.3521], ["H", 0.8333, 0.5, 0.3521], ["H", 0.0, 0.8333, 0.3521], ["H", 1.0, 0.3333, 0.3521], ["Ga", 0.0015, 0.498, 0.9992], ["Ga", 0.1729, 0.8315, 0.0004], ["Ga", 0.9925, 0.9935, 0.9999], ["Ga", 0.1612, 0.3237, 0.9993], ["Ga", 0.3282, 0.6618, 0.0012], ["Ga", 0.3241, 0.1578, 0.999], ["Ga", 0.496, 0.496, 0.0071], ["Ga", 0.6566, 0.8301, 0.0003], ["Ga", 0.4989, 0.9988, 0.0007], ["Ga", 0.672, 0.3334, 0.9986], ["Ga", 0.831, 0.6617, 0.9983], ["Ga", 0.8305, 0.1621, 0.9982], ["N", 0.1633, 0.661, 0.0154], ["N", 0.3337, 0.0008, 0.0151], ["N", 0.1608, 0.1587, 0.0144], ["N", 0.3277, 0.4916, 0.0149], ["N", 0.4935, 0.8296, 0.0153], ["N", 0.4985, 0.3279, 0.0123], ["N", 0.6649, 0.6647, 0.0135], ["N", 0.8274, 0.9956, 0.0139], ["N", 0.6685, 0.167, 0.0139], ["N", 0.8338, 0.4989, 0.0138], ["N", 0.9985, 0.8288, 0.0127], ["N", 0.9972, 0.328, 0.0134], ["Ga", 0.1656, 0.6658, 0.0573], ["Ga", 0.3334, 0.9999, 0.0572], ["Ga", 0.1659, 0.1656, 0.0569], ["Ga", 0.3306, 0.4989, 0.0579], ["Ga", 0.499, 0.8333, 0.0574], ["Ga", 0.5, 0.3302, 0.057], ["Ga", 0.6687, 0.6686, 0.0574], ["Ga", 0.833, 0.0006, 0.0567], ["Ga", 0.6676, 0.1667, 0.0566], ["Ga", 0.834, 0.5, 0.0565], ["Ga", 0.0003, 0.8329, 0.0562], ["Ga", 0.9991, 0.3325, 0.0563], ["N", 0.0, 0.5, 0.0712], ["N", 0.1667, 0.8333, 0.0712], ["N", 0.0, 0.0, 0.0712], ["N", 0.1667, 0.3333, 0.0712], ["N", 0.3333, 0.6667, 0.0712], ["N", 0.3333, 0.1667, 0.0712], ["N", 0.5, 0.5, 0.0712], ["N", 0.6667, 0.8333, 0.0712], ["N", 0.5, 0.0, 0.0712], ["N", 0.6667, 0.3333, 0.0712], ["N", 0.8333, 0.6667, 0.0712], ["N", 0.8333, 0.1667, 0.0712], ["Ga", 0.0, 0.5, 0.1143], ["Ga", 0.1667, 0.8333, 0.1143], ["Ga", 0.0, 0.0, 0.1143], ["Ga", 0.1667, 0.3333, 0.1143], ["Ga", 0.3333, 0.6667, 0.1143], ["Ga", 0.3333, 0.1667, 0.1143], ["Ga", 0.5, 0.5, 0.1143], ["Ga", 0.6667, 0.8333, 0.1143], ["Ga", 0.5, 0.0, 0.1143], ["Ga", 0.6667, 0.3333, 0.1143], ["Ga", 0.8333, 0.6667, 0.1143], ["Ga", 0.8333, 0.1667, 0.1143], ["N", 0.1667, 0.6667, 0.1283], ["N", 0.3333, 1.0, 0.1283], ["N", 0.1667, 0.1667, 0.1283], ["N", 0.3333, 0.5, 0.1283], ["N", 0.5, 0.8333, 0.1283], ["N", 0.5, 0.3333, 0.1283], ["N", 0.6667, 0.6667, 0.1283], ["N", 0.8333, 1.0, 0.1283], ["N", 0.6667, 0.1667, 0.1283], ["N", 0.8333, 0.5, 0.1283], ["N", 0.0, 0.8333, 0.1283], ["N", 1.0, 0.3333, 0.1283], ["Ga", 0.1667, 0.6667, 0.1714], ["Ga", 0.3333, 1.0, 0.1714], ["Ga", 0.1667, 0.1667, 0.1714], ["Ga", 0.3333, 0.5, 0.1714], ["Ga", 0.5, 0.8333, 0.1714], ["Ga", 0.5, 0.3333, 0.1714], ["Ga", 0.6667, 0.6667, 0.1714], ["Ga", 0.8333, 1.0, 0.1714], ["Ga", 0.6667, 0.1667, 0.1714], ["Ga", 0.8333, 0.5, 0.1714], ["Ga", 0.0, 0.8333, 0.1714], ["Ga", 1.0, 0.3333, 0.1714], ["N", 0.0, 0.5, 0.1855], ["N", 0.1667, 0.8333, 0.1855], ["N", 0.0, 0.0, 0.1855], ["N", 0.1667, 0.3333, 0.1855], ["N", 0.3333, 0.6667, 0.1855], ["N", 0.3333, 0.1667, 0.1855], ["N", 0.5, 0.5, 0.1855], ["N", 0.6667, 0.8333, 0.1855], ["N", 0.5, 0.0, 0.1855], ["N", 0.6667, 0.3333, 0.1855], ["N", 0.8333, 0.6667, 0.1855], ["N", 0.8333, 0.1667, 0.1855], ["Ga", 0.0, 0.5, 0.2285], ["Ga", 0.1667, 0.8333, 0.2285], ["Ga", 0.0, 0.0, 0.2285], ["Ga", 0.1667, 0.3333, 0.2285], ["Ga", 0.3333, 0.6667, 0.2285], ["Ga", 0.3333, 0.1667, 0.2285], ["Ga", 0.5, 0.5, 0.2285], ["Ga", 0.6667, 0.8333, 0.2285], ["Ga", 0.5, 0.0, 0.2285], ["Ga", 0.6667, 0.3333, 0.2285], ["Ga", 0.8333, 0.6667, 0.2285], ["Ga", 0.8333, 0.1667, 0.2285], ["N", 0.1667, 0.6667, 0.2426], ["N", 0.3333, 1.0, 0.2426], ["N", 0.1667, 0.1667, 0.2426], ["N", 0.3333, 0.5, 0.2426], ["N", 0.5, 0.8333, 0.2426], ["N", 0.5, 0.3333, 0.2426], ["N", 0.6667, 0.6667, 0.2426], ["N", 0.8333, 1.0, 0.2426], ["N", 0.6667, 0.1667, 0.2426], ["N", 0.8333, 0.5, 0.2426], ["N", 0.0, 0.8333, 0.2426], ["N", 1.0, 0.3333, 0.2426], ["H", 0.3333, 1.0, 0.265], ["H", 0.1667, 0.1667, 0.265], ["H", 0.3333, 0.5, 0.265], ["H", 0.5, 0.8333, 0.265], ["H", 0.6667, 0.6667, 0.265], ["H", 0.6667, 0.1667, 0.265], ["H", 0.8333, 0.5, 0.265], ["H", 0.0, 0.8333, 0.265], ["H", 1.0, 0.3333, 0.265], ["O", 0.1596, 0.3442, 0.6568], ["O", 0.3458, 0.1446, 0.6577], ["O", 0.1243, 0.9555, 0.9102], ["Hf", 0.637, 0.6733, 0.8103], ["O", 0.4319, 0.9885, 0.9001], ["Tb", 0.2589, 0.9119, 0.8684], ["O", 0.8208, 0.6483, 0.9578], ["O", 0.8732, 0.4829, 0.8126], ["Hf", 0.7878, 0.9624, 0.9337], ["O", 0.9824, 0.013, 0.7121], ["O", 0.2107, 0.2896, 0.9026], ["O", 0.1813, 0.5191, 0.7993], ["Hf", 0.697, 0.5329, 0.922], ["O", 0.0032, 0.4865, 0.9589], ["Hf", 0.0146, 0.1742, 0.6811], ["O", 0.0258, 0.0662, 0.8459], ["Hf", 0.6286, 0.0862, 0.8714], ["O", 0.4158, 0.6372, 0.9049], ["Tb", 0.4245, 0.8217, 0.9323], ["O", 0.7835, 0.1734, 0.7994], ["Tb", 0.8546, 0.3696, 0.6865], ["O", 0.5107, 0.3624, 0.9201], ["O", 0.0131, 0.3963, 0.8502], ["O", 0.8144, 0.698, 0.6574], ["O", 0.4754, 0.6247, 0.8433], ["O", 0.3296, 0.6383, 0.9623], ["O", 0.2903, 0.3009, 0.7733], ["Tb", 0.2301, 0.1294, 0.8188], ["O", 0.958, 0.0807, 0.9055], ["O", 0.1619, 0.3015, 0.9595], ["O", 0.6199, 0.2237, 0.8407], ["O", 0.3193, 0.1328, 0.8613], ["O", 0.3706, 0.0933, 0.7831], ["Tb", 0.5451, 0.0602, 0.7988], ["Hf", 0.8774, 0.8771, 0.7468], ["Hf", 0.6552, 0.392, 0.8156], ["O", 0.1697, 0.6677, 0.9087], ["O", 0.1832, 0.8425, 0.6609], ["O", 0.3172, 0.6492, 0.7192], ["Hf", 0.0347, 0.2369, 0.8707], ["O", 0.0453, 0.7037, 0.774], ["Tb", 0.3299, 0.4795, 0.6895], ["O", 0.4448, 0.5967, 0.7863], ["O", 0.331, 0.8058, 0.7783], ["O", 0.1861, 0.6868, 0.8487], ["Tb", 0.1566, 0.6001, 0.755], ["Tb", 0.479, 0.3198, 0.7538], ["O", 0.4674, 0.9397, 0.8431], ["Hf", 0.9615, 0.3581, 0.8064], ["Tb", 0.5104, 0.7705, 0.7537], ["Tb", 0.3648, 0.7274, 0.8216], ["O", 0.6899, 0.3389, 0.9578], ["O", 0.2068, 0.2513, 0.7047], ["Hf", 0.1717, 0.683, 0.6857], ["Hf", 0.0361, 0.5608, 0.8762], ["O", 0.9706, 0.9933, 0.9591], ["O", 0.8392, 0.8101, 0.7922], ["Hf", 0.8504, 0.3321, 0.9336], ["Tb", 0.2143, 0.4822, 0.9289], ["O", 0.6899, 0.2177, 0.9054], ["Hf", 0.2118, 0.906, 0.7693], ["Tb", 0.8401, 0.0131, 0.8136], ["O", 0.0248, 0.5604, 0.7143], ["Tb", 0.1792, 0.0146, 0.6925], ["Tb", 0.7063, 0.6363, 0.6983], ["Tb", 0.5177, 0.3153, 0.683], ["O", 0.1657, 0.9072, 0.8169], ["O", 0.0373, 0.031, 0.6567], ["O", 0.8816, 0.717, 0.7286], ["O", 0.489, 0.4631, 0.7159], ["O", 0.6184, 0.5586, 0.8849], ["O", 0.6462, 0.2884, 0.7759], ["O", 0.0651, 0.2441, 0.7998], ["O", 0.5619, 0.9938, 0.7507], ["O", 0.7447, 0.8249, 0.8481], ["Hf", 0.2911, 0.4181, 0.8064], ["O", 0.637, 0.922, 0.9015], ["O", 0.9986, 0.7316, 0.8696], ["O", 0.6834, 0.7916, 0.7274], ["O", 0.4005, 0.1497, 0.7174], ["O", 0.497, 0.4925, 0.6587], ["O", 0.8595, 0.5136, 0.9085], ["O", 0.8616, 0.185, 0.6575], ["O", 0.6714, 0.1709, 0.704], ["O", 0.228, 0.8572, 0.7214], ["O", 0.9615, 0.259, 0.7149], ["O", 0.8652, 0.0464, 0.7619], ["Tb", 0.8362, 0.5277, 0.7538], ["O", 0.7275, 0.5838, 0.8332], ["Tb", 0.0896, 0.1941, 0.7488], ["Tb", 0.9563, 0.7109, 0.8186], ["O", 0.8283, 0.1572, 0.9562], ["O", 0.0076, 0.3718, 0.904], ["O", 0.301, 0.1425, 0.9586], ["O", 0.026, 0.5373, 0.6571], ["O", 0.4521, 0.3629, 0.8216], ["Tb", 0.4067, 0.3575, 0.8739], ["Hf", 0.5926, 0.7225, 0.8811], ["Hf", 0.1415, 0.1314, 0.9334], ["O", 0.9505, 0.4009, 0.7631], ["O", 0.6541, 0.5262, 0.7789], ["O", 0.204, 0.8243, 0.9618], ["O", 0.6896, 0.344, 0.6548], ["O", 0.6084, 0.8554, 0.7995], ["O", 0.7728, 0.7838, 0.9124], ["Tb", 0.0378, 0.7411, 0.933], ["O", 0.2252, 0.3364, 0.8471], ["O", 0.716, 0.4365, 0.7131], ["Tb", 0.4892, 0.1589, 0.9327], ["O", 0.3241, 0.6681, 0.6606], ["Tb", 0.9374, 0.8948, 0.8778], ["Tb", 0.4718, 0.0038, 0.7105], ["Tb", 0.7798, 0.1808, 0.7473], ["O", 0.6378, 0.8375, 0.9607], ["O", 0.5067, 0.0096, 0.9612], ["O", 0.8177, 0.1218, 0.8581], ["O", 0.0965, 0.9976, 0.7612]]}, "definitions": "The barrier for holes is the channel's valence edge less the insulator's, and that for electrons is the insulator's conduction edge less the channel's. By our own rule, the glass's valence edge passes over one filled level for every 20 anions, which in oxides usually puts it 0.2 to 0.7 eV under the highest, and with nitrogen can put it further. Its conduction edge passes over up to as many empty levels that are spread over fewer than ten atoms.", "run_times": ["r²SCAN and HSE06 on the channel's crystal in our DFT code (4 atoms): 11 s on 16 vCPUs (Intel Xeon).", "melt, quench and vibrations of the glass with PET-MAD, 6 runs (100 atoms): 2,439 to 3,209 s each on 4 vCPUs (AMD EPYC).", "r²SCAN relaxation of the glass in our DFT code, 6 runs (100 atoms): 208 to 530 s each on 16 vCPUs (AMD EPYC, Intel Xeon).", "levels of the glass in our DFT code, once with HSE06 and twice with dielectric-dependent PBE0, 6 runs (100 atoms): 342 to 630 s each on 16 vCPUs (AMD EPYC).", "melt and quench of the insulator on the channel with PET-MAD, 10 runs (285 atoms): 802 to 1,976 s each on 16 vCPUs (AMD EPYC, Intel Xeon).", "r²SCAN relaxation of the stack in our DFT code, 10 runs (375 atoms): 409 to 925 s each on 16 vCPUs (AMD EPYC, Intel Xeon)."]}